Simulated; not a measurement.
{"formula": "Pb4FeSb6S14", "space_group": "P2_1/c", "property": "relaxed structure and ground state", "method": {"name": "r²SCAN+D3", "program": "dft", "in_general": "The crystal is relaxed with density functional theory in a plane-wave PAW code, using r²SCAN+D3, with spin. That is r²SCAN, a meta-GGA functional, with the D3(BJ) correction for dispersion forces. DFT starts from a learned potential's guess (PET-MAD or PET-OMat) where that lies near the starting structure, and from the starting structure too where the guess goes far. A few collinear magnetic orders are tried wherever a moment survives, and the relaxation keeps the starting symmetry unless such an order lowers it. All this is at 0 K, for perfectly ordered crystals, without zero-point energy, spin–orbit coupling or a Hubbard U. D3 adds an attraction between pairs of atoms, whose strength goes by their elements and their numbers of neighbours. It is used with Becke–Johnson damping and without its three-body term. D4 has one, but its pair terms differ too, since they depend on charges and have other fitted numbers. In the binding between layers, chains or molecules, that difference outweighed the triples in about half of 38 crystals that we compared. For some elements the pairs' strength can change abruptly with the number of neighbours, which put steps of up to 75 meV per atom in the energies of their measured crystals as we scaled the cells. Such steps turned up with Cr, Mn, Fe, Co, Ni, Ge, Mo, Tc, Ru, Pd, In, Sn, W, Re, Tl and Pb, though seldom with some of them.", "caveats": ["Spin–orbit coupling, which is left out, may narrow or close this gap. In our tests on 186 insulators with lead, pooled over methods from PBE and r²SCAN to hybrids and G₀W₀, it took 0.3 eV off the gap in the median, and up to 1.4."]}, "notes": ["The dispersion term of r²SCAN+D3 can change abruptly with an atom's number of neighbours. As we scaled measured crystals' cells, this put steps of up to 43 meV per atom in the energies of some with Fe, and of up to 6 meV per atom in the energies of some with Pb. We didn't check this crystal or its elements' references for such a step. One could make its cell and energy wrong."], "caution": "Some of these results are doubtful; see the notes after them.", "values": {"volume_Å3_per_atom": 24.16, "density_g_per_cm3": 5.68, "formation_energy_eV_per_atom": -0.461, "band_gap_eV": 0.59, "least_direct_gap_eV": 0.88, "magnetic_order": "antiferromagnetic", "net_spin_moment_μB_per_formula_unit": 0.0, "largest_atomic_spin_moment_μB": 3.34}, "structure": {"cell": {"a": 4.044, "b": 19.154, "c": 15.604, "beta": 91.86}, "sites": [["Pb", "4e", 0.0347, 0.1389, 0.1779], ["Pb", "4e", 0.0618, 0.2418, 0.4211], ["Fe", "2a", 0, 0, 0], ["Sb", "4e", 0.3729, 0.6597, 0.8723], ["Sb", "4e", 0.3708, 0.5514, 0.1037], ["Sb", "4e", 0.3994, 0.0608, 0.8175], ["S", "4e", 0.0136, 0.6038, 0.581], ["S", "4e", 0.0271, 0.006, 0.2845], ["S", "4e", 0.0497, 0.1034, 0.5015], ["S", "4e", 0.0905, 0.2025, 0.721], ["S", "4e", 0.4243, 0.7303, 0.4511], ["S", "4e", 0.4466, 0.6601, 0.1855], ["S", "4e", 0.4771, 0.5442, 0.4063]], "relaxed_in": "r²SCAN+D3", "starting_structure": "a measured one from the Crystallography Open Database", "before_relaxation": {"space_group": "P2_1/c", "cell": {"a": 4.024, "b": 19.074, "c": 15.737, "beta": 91.89}, "sites": [["Pb", "4e", 0.0362, 0.1406, 0.1823], ["Pb", "4e", 0.0585, 0.2398, 0.4253], ["Fe", "2a", 0, 0, 0], ["Sb", "4e", 0.3814, 0.6591, 0.87], ["Sb", "4e", 0.3819, 0.5488, 0.1042], ["Sb", "4e", 0.4109, 0.0633, 0.8198], ["S", "4e", 0.0126, 0.6063, 0.5812], ["S", "4e", 0.031, 0.0038, 0.2859], ["S", "4e", 0.0452, 0.1021, 0.503], ["S", "4e", 0.077, 0.2036, 0.7243], ["S", "4e", 0.4301, 0.7309, 0.4479], ["S", "4e", 0.4492, 0.6591, 0.1826], ["S", "4e", 0.4767, 0.5437, 0.4042]]}}, "measured": ["Measured at an unlisted temperature: a = 4.024 Å, b = 19.074 Å, c = 15.737 Å and β = 91.89° (Léone et al., Solid State Sciences, 2003; COD 9012800). The relaxed volume is 0.1% larger. In the measured cell, the relaxed fractional coordinates put every atom within 0.08 Å of its measured place."], "notes_on_the_results": {"notes": ["Relaxed Pb₄FeSb₆S₁₄: space group P2_1/c, 50 atoms in the primitive cell, 24.16 Å³ per atom, 5.68 g/cm³", "Neighbours: Pb1 has 8 S at 2.96 to 3.49 Å [1 more S at 4.09 Å]. Pb2 has 7 S at 2.88 to 3.31 Å. Fe has 6 S (2 at 2.36, 2 at 2.60 and 2 at 2.67 Å) [FeS₆ octahedron, uneven bonds, angles 80 to 100°]. Sb1 has 5 S (2 at 2.44 to 2.47 and 3 at 2.78 to 3.19 Å, the nearest two 93° apart) [1 more S at 3.71 Å]. Sb2 has 5 S (3 at 2.46 to 2.56 and 2 at 3.07 Å) [1 more S at 3.59 Å]. Sb3 has 6 S at 2.46 to 3.33 Å. S1 has 1 Fe at 2.36 Å, 2 Sb at 2.48 and 2.93 Å and 1 Pb at 2.97 Å. S2 has 4 Sb (2 at 2.56 to 2.64 and 2 at 3.07 to 3.13 Å, the nearest two 99° apart) and 1 Pb at 3.04 Å. S3 has 4 Sb (1 at 2.53 and 3 at 2.86 to 3.19 Å) and 1 Pb at 2.93 Å. S4 has 3 Sb (1 at 2.47, 1 at 2.78 and 1 at 3.33 Å, the nearest two 101° apart) and 2 Pb at 3.12 and 3.31 Å. S5 has 1 Sb at 2.44 Å and 4 Pb at 2.88 to 3.49 Å. S6 has 1 Sb at 2.46 Å and 4 Pb at 2.96 to 3.06 Å. S7 has 1 Sb at 2.46 Å, 2 Fe at 2.60 and 2.67 Å and 2 Pb at 3.01 and 3.02 Å. The shortest Fe–Sb distance is 3.52 Å, Sb–Sb 3.66 Å and Pb–Fe 3.84 Å.", "DFT ends in this structure both from the starting structure and from a learned potential's guess.", "Formation energy: −0.461 eV per atom, from fcc Pb (space group Fm-3m), ferromagnetic bcc Fe (space group Im-3m), rhombohedral Sb (space group R-3m) and orthorhombic S₈ (space group Fddd).", "Magnetism: undecided, since the lowest states are too close to rank with confidence. One has a net moment of 4.0 μB per formula unit, and the results here are for another, which is antiferromagnetic, with no net moment. Spins are parallel out to 12.13 Å, and opposed in all of the Fe–Fe pairs at 12.35 Å and in all at 12.92 Å. The spins form alternating (010) layers, 9.6 Å apart. The moments within atomic spheres, whose radii are about 0.4 of each atom's shortest bond and so grow with it, are Fe ±3.34, S1 ±0.04, S7 ±0.05 μB.", "This is the lowest state found from seven collinear starts. On the structure relaxed from parallel spins, rougher runs with fewer k-points give the states these energies in meV per Fe, by the share of Fe–Fe pairs that are opposed: this order (none at 4.04 Å and all at 12.35 Å), −1.0; none at 4.04 Å and half at 12.35 Å, −0.7; parallel, 0; all at 4.04 Å and half at 12.35 Å, +16.0. With the full k-points, and relaxed only where that promised a gain, this state lies 0.7 meV per Fe below parallel spins. Relaxing this order promised next to no gain, so its structure is the one to which the parallel start relaxed. The list leaves out further states, from +16.5 up.", "Band gap (r²SCAN+D3): 0.59 eV, indirect, from a point near k = (0.28, 0.08, −0.17) to Γ. The least direct gap is 0.88 eV, at Γ. Spin–orbit coupling, which is left out, may narrow or close this gap. In our tests on 186 insulators with lead, pooled over methods from PBE and r²SCAN to hybrids and G₀W₀, it took 0.3 eV off the gap in the median, and up to 1.4. Here k is in the reciprocal axes of the conventional cell."], "on_the_method": {"caveats": ["D3's coefficients change steeply with this crystal's size, which may have given it a false cell, energy, modulus or magnetic order."]}}, "run_times": {"this_calculation": ["The learned potential PET-OMat, first guess at the structure, which DFT may not use (50 atoms): 16 s on 4 vCPUs (AMD EPYC).", "r²SCAN+D3 single point, 14 runs: from 8 s (50 atoms, 10 k-points, light settings) to 3.4 min (50 atoms, 10 k-points, spin-polarised) on 16 vCPUs, summing to 15 min.", "r²SCAN+D3 relaxation, 4 runs (50 atoms, spin-polarised): from 88 s (8 k-points, 5 steps) to 8.2 min (16 k-points, 12 steps) on 16 vCPUs, summing to 14 min.", "r²SCAN+D3 single point with band energies, 2 runs (50 atoms, 40 k-points, spin-polarised): 3.9 min (bands at 87 k-points) and 6.9 min (bands at 37 k-points) on 16 vCPUs.", "s-dftd3, D3 dispersion energies at several volumes (50 atoms): 1 s on 4 vCPUs (AMD EPYC).", "Together these used 11 vCPU-hours."]}}